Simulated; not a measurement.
{"formula": "InIBr2", "space_group": "C2/m", "property": "spin–orbit splittings at the band edges", "method": {"name": "r²SCAN with spin–orbit coupling", "program": "dft", "known_error": "In our tests on 11 semiconductors with no atom heavier than tellurium, r²SCAN's split-off energies were typically 5% under the measured ones (in Carrier and Wei, arXiv:cond-mat/0403409), while its gaps are usually too narrow, and its spin splittings have had only one test against measurement (Sakano et al., arXiv:1205.3005)."}, "notes": ["The bands, and so the gap, were made self-consistent with spin–orbit coupling, with no atom moved.", "The crystal has an inversion, which with time reversal keeps every level twofold, so no band's spins are split.", "Coordinates of k are in the reciprocal axes of the conventional cell.", "The remaining notes are on the crystal's structure and ground state.", "The gap of a halide in r²SCAN+rVV10 is typically 25 to 35% too narrow, by our tests.", "With spin–orbit coupling a gap in r²SCAN+rVV10 is usually too narrow, so it needn't be nearer the real one than the gap without."], "values": {"r²SCAN_gap_without_the_coupling_eV": 2.45, "r²SCAN_gap_with_the_coupling_eV": 2.28, "valence_top_at": "near k = (0.22, 1, −0.22)", "conduction_bottom_at": "near k = (0.54, 0, −0.4)", "valence_spin_splitting_meV": 0, "valence_spin_splitting_coefficient_α_eV_Å": 0, "conduction_spin_splitting_meV": 0, "conduction_spin_splitting_coefficient_α_eV_Å": 0}, "structure": {"cell": {"a": 6.769, "b": 12.288, "c": 6.781, "beta": 106.12}, "sites": [["In", "4g", 0, 0.1673, 0], ["I", "4i", 0.2331, 0, 0.2643], ["Br", "8j", 0.2387, 0.3214, 0.237]], "relaxed_in": "r²SCAN+rVV10", "starting_structure": "a calculated one from the Alexandria database"}, "ground_state": {"method": "r²SCAN+rVV10", "program": "dft", "energy_above_hull_meV_per_atom": 1, "magnetic_order": "none"}, "notes_on_the_results": {"notes": ["Without the coupling, the valence edge at the zone-boundary point k = (0, 1, 0) has three levels within 369 meV. With it, the second pair of levels there lies 275 meV lower than the first, and the third 635 meV lower. The closest fit to one threefold level has a split-off energy of 429 meV. That doesn't count as a value, since levels so far apart may be unrelated, and fit by chance.", "Without the coupling, the conduction edge isn't a threefold level that lies clear of the other bands, so it gets no split-off energy."]}, "run_times": {"this_property": ["r²SCAN single point, 2 runs (8 atoms): 10 s (36 k-points) and 37 s (160 k-points) on 4 vCPUs (Intel Xeon).", "r²SCAN single point with band energies, 3 runs (8 atoms, 36 k-points): from 16 s (bands at 15 k-points) to 20 s (bands at 64 k-points) on 4 vCPUs (Intel Xeon), summing to 54 s.", "r²SCAN+SOC single point with band energies (8 atoms, 36 k-points, with a search for the band edges over many further k-points): 16 s on 16 vCPUs (Intel Xeon).", "Together these used 11 vCPU-minutes."]}}